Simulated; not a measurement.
{"formula": "Fe3Ir", "space_group": "Fm-3m", "property": "relaxed structure and formation energy", "method": {"name": "r²SCAN", "program": "dft", "known_error": "On magnetic metals in our tests, it missed measured formation enthalpies by 0.08 eV per atom and volumes by 2% on average. Its competing phases and elements may have used one too. Put on one zero, their energies agreed within 0.13 meV per atom in nine of ten, but about one magnetic run in fifty ended in another state."}, "notes": ["A learned potential took the relaxation's first steps, and DFT finished it. No distortion of lower symmetry was looked for, except any that an order of spins or orbitals brings, so the crystal may be unstable against one.", "The values with spin–orbit coupling rest on a further run, with no atom moved and the spins started along c. All the others leave it out.", "The hull is built from a list of measured and predicted phases of these elements, in the same method. Most of those were relaxed by a learned potential and then loosely by DFT, which in a few left the potential's cell as it was.", "In our tests the cohesive energies of 22 transition metals missed by 0.4 eV per atom on average, and a compound carries its elements' errors in proportion.", "The states at the Fermi level are averaged over about 0.1 eV.", "A label such as Fe1 counts that element's sites, in the structure's order.", "The formation energy is relative to ferromagnetic bcc Fe and fcc Ir.", "r²SCAN puts the magnetic metals Cr, Fe and Co too low in energy beside many of their compounds, so one that has been made can seem unstable, most of all where that element is among its competing phases. In our tests, the formation energies of CoSb, Co₂P, Zr₂Co, HfCo₂, FeGe, FeSi and Cr₃Si lay about 0.1 to 0.2 eV per atom above measured ones, but those of Pt's alloys with Cr or Fe (CrPt₃, FePt, FePt₃ and Fe₃Pt) lay about as far below.", "The magnetic orders were compared without spin–orbit coupling, which is strong on Ir, and can change which is lowest.", "r²SCAN can give a metal moments that are too large, or that the real one lacks, and can choose the wrong order."], "structure": {"cell": {"a": 5.882}, "sites": [["Fe", "4a", 0, 0, 0], ["Fe", "8c", 0.25, 0.25, 0.25], ["Ir", "4b", 0.5, 0.5, 0.5]], "relaxed_in": "r²SCAN", "before_relaxation": {"source": "a calculated one from the Alexandria database", "space_group": "Fm-3m", "cell": {"a": 5.899}, "sites": [["Fe", "4a", 0, 0, 0], ["Fe", "8c", 0.25, 0.25, 0.25], ["Ir", "4b", 0.5, 0.5, 0.5]]}}, "values": {"formation_energy_eV_per_atom": -0.157, "energy_above_hull_meV_per_atom": 7, "cohesive_energy_eV_per_atom": 5.44, "band_gap_eV": 0.0, "states_at_fermi_level_per_eV_per_atom": 0.28, "unenhanced_sommerfeld_coefficient_mJ_per_K2_per_mol_of_atoms": 0.67, "density_g_per_cm3": 11.74, "volume_Å3_per_atom": 12.72, "magnetic_order": "ferromagnetic", "kind_of_order_is_decided_in_this_method": true, "net_moment_μB_per_formula_unit": 9.58, "formation_energy_with_spin_orbit_eV_per_atom": -0.157, "band_gap_with_spin_orbit_eV": 0.0, "states_at_fermi_level_with_spin_orbit_per_eV_per_atom": 0.31, "dimensions_of_bonding": 3, "is_polar": false, "nearest_neighbours_Å": {"Fe–Fe": 2.55, "Fe–Ir": 2.55}, "neighbours": {"Fe1": "8 Fe at 2.55 Å and 6 Ir at 2.94 Å", "Fe2": "10 Fe (4 at 2.55 and 6 at 2.94 Å) and 4 Ir at 2.55 Å", "Ir": "14 Fe (8 at 2.55 and 6 at 2.94 Å)"}, "lowest_mixture_of_other_formulas": [{"formula": "Fe13Ir3", "space_group": "P4/mmm", "share_of_atoms": 0.8, "formation_energy_eV_per_atom": -0.133, "structure_is_by_analogy": true}, {"formula": "FeIr", "space_group": "Pm-3m", "share_of_atoms": 0.2, "formation_energy_eV_per_atom": -0.2, "structure_is_by_analogy": true}], "energy_above_that_mixture_meV_per_atom": -11}, "notes_on_the_results": {"notes": ["The crystal lies 7 meV per atom above another structure of this formula, one built by analogy with a form of Fe₃Co, in space group P4/mmm. That structure has a formation energy of −0.164 eV per atom and 12.7 Å³ per atom, and is listed with 4 atoms in its primitive cell. On its own mesh of k-points, that structure's gap is zero in r²SCAN.", "The relaxed crystal is itself among the listed phases, one built by analogy with a form of Fe₃Rh.", "Its electrons could fill whole bands, but these overlap the next by at least 0.89 eV."]}, "run_times": {"relaxation_and_ground_state": ["The learned potential PET-OMat, first guess at the structure, which DFT may not use (4 atoms): 8 s on 4 vCPUs (AMD EPYC).", "r²SCAN single point, 10 runs: from 3 s (4 atoms, 1,024 k-points, spin-polarised, light settings) to 33 s (8 atoms, 864 k-points, spin-polarised) on 4 vCPUs, summing to 2.0 min.", "r²SCAN single point (16 atoms, 256 k-points, spin-polarised, light settings): 22 s on 16 vCPUs (AMD EPYC).", "r²SCAN relaxation (4 atoms, 9×9×9 k-mesh, spin-polarised, 5 steps): 12 s on 4 vCPUs (Intel Xeon Platinum 8488C).", "r²SCAN relaxation, 3 runs (spin-polarised): from 7 s (4 atoms, 16×16×16 k-mesh, 5 steps) to 9 s (8 atoms, 392 k-points, 7 steps) on 16 vCPUs (AMD EPYC), summing to 24 s.", "r²SCAN single point (4 atoms, 1,024 k-points, spin-polarised, light settings): 5 s on 4 vCPUs (AMD EPYC 9R05).", "r²SCAN single point with band energies (4 atoms, 16×16×16 k-mesh, bands at 145 k-points, spin-polarised): 11 s on 4 vCPUs (Intel Xeon 6975P-C).", "r²SCAN single point with density of states (4 atoms, 14×14×14 k-mesh, spin-polarised): 16 s on 4 vCPUs (Intel Xeon Platinum 8175M).", "r²SCAN+SOC single point with density of states (4 atoms, 14×14×14 k-mesh): 52 s on 16 vCPUs (AMD EPYC).", "Together these used 38 vCPU-minutes."]}}